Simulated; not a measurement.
{"title": "Selective deposition: binding and first reactions of Mo(CO)₆ [hexacarbonylmolybdenum] on amorphous Si₃N₄ with 4.3 NH₂ and 4.3 NH per nm²", "notation": "A star marks what is bound to the surface. CO is carbonyl.", "series": [{"series": "Selective deposition: Mo(CO)₆ [hexacarbonylmolybdenum] on each surface", "what_changes": "the surface"}, {"series": "Selective deposition: each precursor on amorphous Si₃N₄ with 4.3 NH₂ and 4.3 NH per nm²", "what_changes": "the precursor"}], "method": {"slab": "The slab was cut from a glass that learned NEP potentials quenched from the melt, and that r²SCAN+rVV10 relaxed to zero stress. Its lower part is held, and the cut bonds there are capped with H. The learned PET-MAD-S 1.6 annealed both the glass and the slab's top, and r²SCAN+rVV10 then chose among several forms. For this record DFT relaxed all but the 39 held atoms of the slab's 105 (Si₃₁N₄₆H₂₈), in a periodic cell of 10.73 by 10.87 Å at 87° (1.16 nm²) that is 30 Å high.", "dft": "Plane-wave PAW DFT, with a cutoff of 540 eV (around which the plane waves fade out), the Γ point alone, Gaussian smearing of 0.01 eV and a dipole correction. Each gas is one molecule in a box, at the same cutoff. Structures were converged on r²SCAN+rVV10's own forces, to 0.03 eV/Å unless a doubt says otherwise, by our optimiser, in which a learned potential only chooses the next point. Each energy is then a single point with a search for lower electronic states, magnetic ones included. The values in HSE06-D3(BJ), optB88-vdW, rev-vdW-DF2 and ωB97M-V are such single points on r²SCAN+rVV10's structures, and not those methods' own minima or saddles. The values on a finer k-mesh are single points on the same structures.", "search_for_poses": "Poses of the whole molecule were proposed by the learned potential PET-MAD-S 1.6.0 and another learned potential, from 240 starts and by brief heating. DFT relaxed 6 of the lowest. The bound state is the lowest that stayed whole, of those and of the reactions' own starts, and a lower one may exist.", "search_for_reactions": "The sorts of reaction were chosen by rule, from the molecule's groups and the face's sites. Each was searched with the potential PET-MAD (PET-MAD-S 1.6, learned from r²SCAN without spin), with D3(BJ) added, from many docked starts at a few sites of each kind and from the lowest poses, by climbing from half-made bonds and by driving them. A second search with a learned potential proposed further paths. DFT followed the likeliest paths of the likeliest sorts, going by their tops and by how firmly their products are held. A product is its own path's, and a lower one may lie at another site. A saddle has a negative curvature in DFT, and was followed down on both sides. No barrier was searched for between the gas, the bound state and a path's own start. A lower path, or another reaction altogether, may exist.", "warnings": "The optimiser's points go through the program's interface for dynamics, which can warn of a trajectory's energy whenever the search jumps to an unrelated structure. A real change of electronic state at a given structure shows against its single point, and is then listed as a doubt.", "states": "All of these are r²SCAN+rVV10's, unless a key names another method. An atom's number is its place in the cell, and a bonded neighbour is any atom within about 1.3 times the sum of the covalent radii, which at a saddle can be a mere contact. Energies count from the surface before the step, with any arriving gas far away. An imaginary wavenumber is from DFT's curvature along a direction that the optimiser's model gave, so its size is a lower limit. A slab's gap and edges are those of the whole thin slab at its k-points, surface states and underside included, so they aren't the material's own. Where a molecule has no bound empty level, its LUMO is a state of its box. The dipole is the whole cell's, and is positive where its positive end is on top. Lists of vibrations hold the other atoms still, and so can give a smaller imaginary one. Positions are those of the molecule and the atoms that hold it, with the vacuum along +z."}, "known_errors": ["This method's transition states missed our check against measurements: r²SCAN+rVV10 put 18 of 19, mostly of small molecules on silicon and metals, lower against the gas than experiments do, and was off by 0.38 eV on average (76% of their mean size, or 3.7 decades in a rate at 250 °C), and rev-vdW-DF2 by 0.30 eV (59%). A second check judged r²SCAN+rVV10's mean errors by pass marks that we fixed beforehand. Its measurements are mostly of small molecules, and its desorptions mostly of weakly bound ones, near 200 K. The 55 free-energy barriers to desorption from metals were 22% off, mostly too high, which passes, but is no better than guessing one value for all (rev-vdW-DF2 was 30% off, mostly too low, and misses). Without Au and Ag r²SCAN+rVV10's error is 32%, which would miss. The 31 on bare oxides and graphite were 18% off, which passes (rev-vdW-DF2 was 29% off, and misses). The 20 prefactors of desorption were 1.5 decades off, mostly too high, which only just passes, but is no better than guessing one value for all. The 16 free-energy barriers to a first reaction on metals were 26% off, mostly too low, which misses (rev-vdW-DF2 was 26% off, mostly too low, and misses). The 14 free-energy barriers to a layer's decomposition on metals were 51% off, mostly too high, which misses, and is no better than guessing one value for all (rev-vdW-DF2 was 50% off, and misses). The worst was four times too high, in a perfect layer that left its fragments no free site, and 3 more layers gave no value. The 10 chances that a precursor reacts at a collision were 4.2 decades off, too high in 8, which misses, and is no better than guessing one value for all (rev-vdW-DF2 was 4.0 decades off, too high in 8, and misses). About half of those references are our estimates from the dose that saturates a face, whereas the calculation is for its best site. The 12 chances that H₂ or CH₄ reacts at a collision with a metal were 1.6 decades off, too high in 12, which passes (rev-vdW-DF2 was 1.0 decades off, too high in 10, and passes). The 43 full layers' densities were 27% off, which misses. On metals the outcome was right for 42 of 43 molecules that react on heating, and 18 of 27 that leave whole, which misses. Another 5 of its slowest cases hadn't ended. No rate was checked for a precursor of Mo, Ru or Hf, on a native oxide, or for any precursor on a layer.", "In r²SCAN+rVV10, 39 bound states moved by 0.02 eV on average (1% of the binding), and by 0.2 eV at most. The tops of 34 fastest reactions moved by 0.11 eV (11% of the barrier): four were lower by 0.1 to 0.5 eV, and three were higher, the worst by 0.8 and 1.2 eV. Once a slower reaction's top fell by 0.5 eV, which made it the fastest. Both searches share their potentials and their rules for sites, so they can miss the same path.", "Outside the rates, energies are electronic ones, extrapolated to no smearing, with no zero-point, thermal or entropy terms and no spin–orbit coupling. They hold for this slab and coverage, and the slab's size wasn't varied for this case.", "The face is one ideal slab, without steps, defects or impurities other than any that its description names, and it carries one such molecule in each cell.", "These are calculated steps on ideal slabs, and no forecast of whether or where a film grows, even where the methods agree. A rule that we built on such steps called 22 of 50 published cases of selective deposition rightly (44%), where always saying “no selectivity” gets 25.", "The Si₃N₄ slab isn't in its lowest form. The values here count from the slab as it was prepared, unless they say otherwise."], "doubts": ["This is one patch of 1.2 nm² of one glass, whose sites differ from each other and from other patches'. Its top has tetrahedra that share an edge, which may be unusually reactive."], "binding": {"value": {"quantity": "adsorption energy, which is negative where it binds. With its sign turned it's the barrier to desorption, if none lies in the way of adsorption", "eV": {"r²SCAN+rVV10": -0.55, "HSE06-D3(BJ)": -0.67, "optB88-vdW": -0.62, "rev-vdW-DF2": -0.41, "ωB97M-V": -0.6, "r²SCAN+rVV10 on a finer k-mesh": -0.55}, "agreement": "The slab's 5 methods with dispersion agree on the sign, and span 0.26 eV, or 47% of r²SCAN+rVV10's value."}, "relaxed_poses_above_the_lowest_in_r²SCAN+rVV10_eV": "0.00 (it reacted), 0.06, 0.06, 0.07, 0.07, 0.08. These are the relaxations' own energies, before any search for a lower magnetic state.", "held_by": "1 hydrogen bond between its O and the face's H", "shortest_distances_Å": {"its O to the face's H": 2.25}, "states": {"the surface alone": {"bonded_neighbours_Å": {"H86": "N54 1.01", "H90": "N72 1.01"}, "bader_charges_e": {"H86": 0.43, "H90": 0.37}, "gap_eV": {"r²SCAN+rVV10": 3.77, "HSE06-D3(BJ)": 4.4}, "band_edges_from_the_vacuum_eV": {"r²SCAN+rVV10": {"highest_filled": -4.53, "lowest_empty": -0.76}, "HSE06-D3(BJ)": {"highest_filled": -5.15, "lowest_empty": -0.75}}, "dipole_e_Å": 0.48}, "the free molecule": {"bonded_neighbours_Å": {"Mo106": "C115 2.05, C107 2.05, C113 2.05, C111 2.05, C109 2.05, C117 2.05", "O114": "C113 1.14", "O118": "C117 1.14"}, "bader_charges_e": {"Mo106": 1.45, "O114": -1.18, "O118": -1.18}, "homo_lumo_gap_eV": {"r²SCAN+rVV10": 3.91, "HSE06-D3(BJ)": 4.64}}, "the bound molecule": {"bonded_neighbours_Å": {"H86": "N54 1.01", "H90": "N72 1.01", "Mo106": "C109 2.05, C111 2.05, C113 2.05, C107 2.05, C117 2.06, C115 2.06", "O114": "C113 1.14", "O118": "C117 1.14"}, "bader_charges_e": {"H86": 0.43, "H90": 0.38, "Mo106": 1.45, "O114": -1.19, "O118": -1.19, "sum over the atoms from the gas": -0.04}, "gap_eV": {"r²SCAN+rVV10": 2.36, "HSE06-D3(BJ)": 3.4}, "dipole_e_Å": 0.17}}, "vibrations": {"method": "r²SCAN+rVV10, harmonic, with imaginary wavenumbers written as negative", "moving_atoms": "C6MoO6", "zero_point_energy_less_the_reactants_eV": 0.02, "wavenumbers_per_cm": [2163, 2075, 2060, 2053, 2030, 2010, 624, 619, 612, 530, 529, 523, 487, 483, 478, 425, 410, 407, 392, 391, 385, 344, 339, 335, 122, 98, 90, 86, 82, 79, 66, 65, 63, 40, 39, 29, 23, 15, 13]}, "positions_Å": "N54 4.65 3.77 11.59; N72 0.84 8.80 13.87; H86 5.03 4.05 12.49; H90 0.93 8.12 14.61; Mo106 4.03 6.72 17.09; C107 3.78 7.43 18.99; O108 3.66 7.82 20.06; C109 3.85 4.80 17.77; O110 3.74 3.73 18.14; C111 6.06 6.65 17.36; O112 7.19 6.61 17.49; C113 2.00 6.77 16.77; O114 0.87 6.79 16.60; C115 4.22 8.66 16.41; O116 4.36 9.75 16.09; C117 4.34 5.92 15.21; O118 4.58 5.41 14.22"}, "reactions": [{"sort": "loss of its CO to the gas", "equation": "Mo(CO)₆ → Mo(CO)₅* + CO", "reacting_bonds": {"where_the_path's_search_began": "at an NH₂ bonded to one Si", "bonds_to_form": ["Mo106–N103"], "bonds_to_break": ["Mo106–C107"]}, "outcome": "One saddle was found on the path.", "values": [{"quantity": "barrier, from the bound molecule to the highest saddle", "eV": {"r²SCAN+rVV10": 1.09, "HSE06-D3(BJ)": 1.16, "optB88-vdW": 1.05, "rev-vdW-DF2": 1.07, "ωB97M-V": 1.17, "r²SCAN+rVV10 on a finer k-mesh": 1.1}, "agreement": "The slab's 5 methods with dispersion span 0.12 eV, or 11% of r²SCAN+rVV10's value."}, {"quantity": "energy of the highest saddle, from the reactants apart", "eV": {"r²SCAN+rVV10": 0.54, "HSE06-D3(BJ)": 0.49, "optB88-vdW": 0.43, "rev-vdW-DF2": 0.66, "ωB97M-V": 0.57, "r²SCAN+rVV10 on a finer k-mesh": 0.55}, "agreement": "The slab's 5 methods with dispersion agree on the sign, and span 0.23 eV, or 43% of r²SCAN+rVV10's value."}, {"quantity": "reaction energy with all the products on the surface, from the reactants apart", "eV": {"r²SCAN+rVV10": -0.36, "HSE06-D3(BJ)": -0.56, "optB88-vdW": -0.52, "rev-vdW-DF2": -0.25, "ωB97M-V": -0.51, "r²SCAN+rVV10 on a finer k-mesh": -0.36}, "agreement": "The slab's 5 methods with dispersion agree on the sign, and span 0.31 eV, or 86% of r²SCAN+rVV10's value."}, {"quantity": "reaction energy with the by-product in the gas, from the reactants apart", "eV": {"r²SCAN+rVV10": -0.04, "HSE06-D3(BJ)": -0.2, "optB88-vdW": -0.15, "rev-vdW-DF2": 0.04, "ωB97M-V": -0.19, "r²SCAN+rVV10 on a finer k-mesh": -0.04}, "agreement": "The slab's 5 methods with dispersion disagree on the sign, and span 0.24 eV, about a value near zero."}, {"quantity": "desorption energy of the by-product, which includes the surface's relaxation afterwards, with no barrier searched for", "eV": {"r²SCAN+rVV10": 0.32, "HSE06-D3(BJ)": 0.35, "optB88-vdW": 0.37, "rev-vdW-DF2": 0.29, "ωB97M-V": 0.32, "r²SCAN+rVV10 on a finer k-mesh": 0.32}, "agreement": "The slab's 5 methods with dispersion agree on the sign, and span 0.08 eV, or 25% of r²SCAN+rVV10's value."}], "states": [{"state": "the path's start", "is": "a minimum", "energy_eV": -0.53, "lengths_Å": {"Mo106–N103": 4.35, "Mo106–C107": 2.06}, "bonded_neighbours_Å": {"N103": "H104 1.01, H105 1.01, Si71 1.72", "Mo106": "C115 2.04, C113 2.05, C117 2.05, C109 2.06, C107 2.06, C111 2.06", "C107": "O108 1.14, Mo106 2.06"}, "bader_charges_e": {"N103": -1.56, "Mo106": 1.46, "C107": 0.95, "sum over the atoms from the gas": -0.04}, "gap_eV": {"r²SCAN+rVV10": 2.18, "HSE06-D3(BJ)": 3.22}, "dipole_e_Å": 0.25}, {"state": "the saddle", "is": "a saddle", "energy_eV": 0.54, "lengths_Å": {"Mo106–N103": 2.89, "Mo106–C107": 2.66}, "angles_deg": {"C107–Mo106–N103": 66}, "imaginary_wavenumber_per_cm": 131, "bonded_neighbours_Å": {"N103": "H104 1.01, H105 1.02, Si71 1.74", "Mo106": "C117 1.93, C111 2.04, C115 2.04, C113 2.05, C109 2.06, C107 2.66", "C107": "O108 1.14, Mo106 2.66"}, "bader_charges_e": {"N103": -1.53, "Mo106": 1.47, "C107": 1.11}, "gap_eV": {"r²SCAN+rVV10": 2.28, "HSE06-D3(BJ)": 3.1}, "dipole_e_Å": -0.2}, {"state": "the path's end", "is": "a minimum", "energy_eV": -0.36, "lengths_Å": {"Mo106–N103": 2.37, "Mo106–C107": 4.58}, "bonded_neighbours_Å": {"N103": "H104 1.02, H105 1.02, Si71 1.76, Mo106 2.37", "Mo106": "C117 1.97, C111 2.02, C115 2.02, C113 2.05, C109 2.06, N103 2.37", "C107": "O108 1.13"}, "bader_charges_e": {"N103": -1.55, "Mo106": 1.47, "C107": 1.21}, "gap_eV": {"r²SCAN+rVV10": 2.9, "HSE06-D3(BJ)": 3.66}, "dipole_e_Å": -0.43}, {"state": "the surface after the step", "is": "a minimum", "lengths_Å": {"Mo106–N103": 2.37}, "bonded_neighbours_Å": {"N103": "H104 1.02, H105 1.02, Si71 1.77, Mo106 2.37", "Mo106": "C117 1.97, C115 2.02, C111 2.02, C109 2.06, C113 2.06, N103 2.37"}, "bader_charges_e": {"N103": -1.53, "Mo106": 1.47}, "gap_eV": {"r²SCAN+rVV10": 2.89, "HSE06-D3(BJ)": 3.65}, "band_edges_from_the_vacuum_eV": {"r²SCAN+rVV10": {"highest_filled": -5.89, "lowest_empty": -3.0}, "HSE06-D3(BJ)": {"highest_filled": -6.29, "lowest_empty": -2.64}}, "dipole_e_Å": -0.42}, {"state": "the leaving gas", "is": "a molecule of CO", "bonded_neighbours_Å": {"C107": "O108 1.13"}, "bader_charges_e": {"C107": 1.21}, "homo_lumo_gap_eV": {"r²SCAN+rVV10": 7.82, "HSE06-D3(BJ)": 9.19}}], "vibrations_at_its_top": {"method": "r²SCAN+rVV10, harmonic, with imaginary wavenumbers written as negative", "moving_atoms": "C6HMoO6", "zero_point_energy_less_the_reactants_eV": -0.01, "wavenumbers_per_cm": [3441, 2123, 2071, 2038, 1997, 1981, 1963, 1167, 652, 638, 615, 609, 570, 551, 541, 504, 481, 422, 415, 409, 391, 377, 371, 342, 303, 205, 130, 123, 101, 97, 93, 88, 81, 74, 68, 65, 49, 37, 34, 27, 24, -119]}, "positions_Å": {"the saddle": "Si71 1.31 1.40 13.25; N103 1.00 1.75 14.93; H104 0.34 1.12 15.38; H105 0.70 2.71 15.08; Mo106 3.11 1.53 16.90; C107 2.11 -0.81 16.11; O108 2.44 -1.90 16.15; C109 1.59 2.58 17.81; O110 0.76 3.20 18.30; C111 3.51 3.22 15.83; O112 3.87 4.25 15.46; C113 3.04 0.19 18.45; O114 3.13 -0.43 19.40; C115 4.61 0.51 15.97; O116 5.48 -0.06 15.48; C117 4.44 2.32 18.05; O118 5.24 2.80 18.73", "the surface after the step": "Si71 1.32 1.39 13.22; N103 0.95 1.79 14.90; H104 0.12 1.31 15.21; H105 0.76 2.79 14.95; Mo106 2.54 1.51 16.64; C109 1.18 2.39 17.90; O110 0.50 2.87 18.69; C111 3.38 3.30 16.20; O112 3.89 4.30 15.93; C113 1.77 -0.37 16.95; O114 1.39 -1.44 17.09; C115 4.06 0.59 15.68; O116 5.01 0.04 15.29; C117 3.70 1.36 18.22; O118 4.38 1.27 19.15"}}, {"sort": "a reaction in which the face's Si–N bond parts", "equation": "Mo(CO)₆ → MoC₆O₆(NH₂)*, with what it took from the face in brackets", "reacting_bonds": {"where_the_path's_search_began": "as in a pose that reacted while it was relaxed", "bonds_to_form": ["O110–Si64", "C109–N100"], "bonds_to_break": ["Si64–N100"]}, "outcome": "One saddle was found on the path. The product has a lower form, which a learned potential found and DFT relaxed, and the way to it wasn't calculated. The reaction energy is that form's.", "values": [{"quantity": "barrier, from the bound molecule to the highest saddle", "eV": {"r²SCAN+rVV10": 1.55, "HSE06-D3(BJ)": 1.55, "optB88-vdW": 1.53, "rev-vdW-DF2": 1.45, "ωB97M-V": 1.77, "r²SCAN+rVV10 on a finer k-mesh": 1.55}, "agreement": "The slab's 5 methods with dispersion span 0.32 eV, or 21% of r²SCAN+rVV10's value."}, {"quantity": "energy of the highest saddle, from the reactants apart", "eV": {"r²SCAN+rVV10": 1.0, "HSE06-D3(BJ)": 0.88, "optB88-vdW": 0.9, "rev-vdW-DF2": 1.04, "ωB97M-V": 1.17, "r²SCAN+rVV10 on a finer k-mesh": 1.0}, "agreement": "The slab's 5 methods with dispersion agree on the sign, and span 0.29 eV, or 29% of r²SCAN+rVV10's value."}, {"quantity": "reaction energy with all the products on the surface, from the reactants apart", "eV": {"r²SCAN+rVV10": -0.6, "HSE06-D3(BJ)": -0.71, "optB88-vdW": -0.62, "rev-vdW-DF2": -0.46, "ωB97M-V": -0.43, "r²SCAN+rVV10 on a finer k-mesh": -0.59}, "agreement": "The slab's 5 methods with dispersion agree on the sign, and span 0.28 eV, or 47% of r²SCAN+rVV10's value."}], "notes": ["Where two minima follow each other on the path, the saddle between them wasn't located. They can differ in conformation or in bonding."], "states": [{"state": "the saddle", "is": "a saddle", "energy_eV": 1.0, "lengths_Å": {"O110–Si64": 1.87, "C109–N100": 1.46, "Si64–N100": 2.18}, "angles_deg": {"N100–Si64–O110": 63, "Si64–N100–C109": 87}, "imaginary_wavenumber_per_cm": 187, "bonded_neighbours_Å": {"Si64": "N65 1.68, N43 1.72, N55 1.73, N100 2.18, O110 1.87", "N100": "H102 1.02, H101 1.02, C109 1.46, Si64 2.18", "C109": "O110 1.28, N100 1.46, Mo106 2.14", "O110": "C109 1.28, Si64 1.87"}, "bader_charges_e": {"Si64": 3.2, "N100": -1.21, "C109": 0.88, "O110": -1.35, "sum over the atoms from the gas": -0.48}, "gap_eV": {"r²SCAN+rVV10": 2.34, "HSE06-D3(BJ)": 3.4}, "dipole_e_Å": -0.12}, {"state": "the settled product", "bonded_neighbours_Å": {"Si64": "N43 1.67, N65 1.69, N55 1.70, O110 1.70", "N100": "H102 1.01, H101 1.02, C109 1.33", "C109": "N100 1.33, O110 1.33, Mo106 2.22", "O110": "C109 1.33, Si64 1.70"}, "bader_charges_e": {"Si64": 3.25, "N100": -1.29, "C109": 1.06, "O110": -1.44}, "gap_eV": {"r²SCAN+rVV10": 3.08, "HSE06-D3(BJ)": 4.03}, "dipole_e_Å": -0.26}]}], "rates": {"about": "Rates are by transition-state theory, from each named method's energies on r²SCAN+rVV10's structures, with a value for each temperature. The spread is the range of the methods' logarithms. rev-vdW-DF2 and optB88-vdW are close kin, so their agreement shows little. Gases are ideal, with their translation, rigid rotation, symmetry number and spin. Calculated vibrations are r²SCAN+rVV10's harmonic ones, of the whole molecule and of the surface's light atoms that it engages. A small imaginary one counts as real, and any under 50 cm⁻¹ is raised to that. Estimated vibrations come from a rule of ours, which turns a gas's rigid motions into soft vibrations and is fitted to calculated ones, so their prefactors are only typical ones. On 919 calculated states, most of them outside that fit, it misses the free energy's thermal part by 12% on average (about 13-fold in a rate at 280 °C), and by far more with bulky ligands, so it's shifted to match a like calculated state where there is one. Every site is taken to cover 0.2 nm², to match the calculated one, to ignore its neighbours and to trap each molecule that strikes it while it's empty. Desorption follows from that by detailed balance. “At once” marks a constant over kT/h, about 10¹³ s⁻¹, where this theory fails and no spread is given. A reaction's rate is how fast an unreacted site is converted for good, if that were its only reaction. A product can fall back until its by-product leaves, or until a further step uses it up, which is assumed to take a second. Only the time that a site spends unreacted is counted, so a rate can exceed that step's. The rate includes the wait for a molecule, so it can't exceed the collisions, and methods that all reach that limit may still differ on the barrier. Tunnelling, other conformers and a weakly bound molecule's free gliding are left out, so the spread isn't the whole error. These are single steps on an ideal face, and not rates of growth.", "celsius": [150, 250, 350, 450], "gas_pressure_Pa": 10, "log10_collisions_with_a_site_per_second": [4.2, 4.2, 4.1, 4.1], "the_whole_molecule": {"vibrations": "calculated", "entropy_of_adsorption_J_per_mol_K_at_250_C_and_1_bar": -170, "desorption": {"log10_prefactor_per_second_at_250_C": 16.8, "arrhenius_activation_energy_eV_at_250_C": {"r²SCAN+rVV10": 0.44, "optB88-vdW": 0.51, "HSE06-D3(BJ)": 0.56, "ωB97M-V": 0.49}, "log10_rate_constant_per_second": {"r²SCAN+rVV10": [11.6, 12.6, "at once", "at once"], "rev-vdW-DF2": ["at once", "at once", "at once", "at once"], "optB88-vdW": [10.7, 11.9, 12.7, "at once"], "HSE06-D3(BJ)": [10.1, 11.4, 12.3, 12.9], "ωB97M-V": [10.9, 12.1, 12.8, "at once"]}}, "log10_share_of_sites_taken_if_it_did_not_react": {"r²SCAN+rVV10": [-7.4, -8.4, -9.1, -9.6], "rev-vdW-DF2": [-9.1, -9.8, -10.3, -10.6], "optB88-vdW": [-6.5, -7.7, -8.5, -9.1], "HSE06-D3(BJ)": [-5.9, -7.3, -8.2, -8.8], "ωB97M-V": [-6.7, -7.9, -8.7, -9.3], "spread": [3.2, 2.5, 2.1, 1.8]}}, "reactions": [{"equation": "Mo(CO)₆ → Mo(CO)₅* + CO", "vibrations": "calculated", "over_its_transition_state_from_the_bound_molecule": {"log10_prefactor_per_second_at_250_C": 12.6, "arrhenius_activation_energy_eV_at_250_C": {"r²SCAN+rVV10": 1.08, "rev-vdW-DF2": 1.06, "optB88-vdW": 1.04, "HSE06-D3(BJ)": 1.15, "ωB97M-V": 1.16}, "log10_rate_constant_per_second": {"r²SCAN+rVV10": [-0.2, 2.2, 3.9, 5.1], "rev-vdW-DF2": [0.0, 2.4, 4.1, 5.3], "optB88-vdW": [0.3, 2.6, 4.2, 5.4], "HSE06-D3(BJ)": [-1.0, 1.6, 3.4, 4.7], "ωB97M-V": [-1.1, 1.5, 3.3, 4.6], "spread": [1.4, 1.1, 0.9, 0.8]}}, "log10_reverse_rate_constant_per_second": {"r²SCAN+rVV10": [1.4, 3.4, 4.8, 5.8], "rev-vdW-DF2": [1.2, 3.3, 4.7, 5.7], "optB88-vdW": [0.9, 3.0, 4.4, 5.5], "HSE06-D3(BJ)": [-0.3, 2.0, 3.6, 4.8], "ωB97M-V": [-0.7, 1.7, 3.4, 4.5], "spread": [2.1, 1.7, 1.4, 1.3]}, "desorption_of_its_by_product": {"log10_prefactor_per_second_at_250_C": 14.4, "arrhenius_activation_energy_eV_at_250_C": {"r²SCAN+rVV10": 0.22, "rev-vdW-DF2": 0.2, "optB88-vdW": 0.28, "HSE06-D3(BJ)": 0.26, "ωB97M-V": 0.23}, "log10_rate_constant_per_second": {"r²SCAN+rVV10": [11.7, 12.2, 12.6, 12.8], "rev-vdW-DF2": [12.0, 12.5, 12.8, 13.0], "optB88-vdW": [11.1, 11.7, 12.1, 12.4], "HSE06-D3(BJ)": [11.3, 11.9, 12.3, 12.6], "ωB97M-V": [11.6, 12.2, 12.5, 12.8], "spread": [0.9, 0.8, 0.7, 0.6]}}, "log10_chance_that_a_colliding_molecule_reacts_before_it_leaves": {"r²SCAN+rVV10": [-11.8, -10.3, -9.3, -8.6], "rev-vdW-DF2": [-13.2, -11.5, -10.3, -9.4], "optB88-vdW": [-10.4, -9.2, -8.4, -7.8], "HSE06-D3(BJ)": [-11.1, -9.8, -8.9, -8.2], "ωB97M-V": [-12.1, -10.6, -9.6, -8.8], "spread": [2.8, 2.3, 1.9, 1.6]}, "log10_rate_per_site_per_second_if_it_were_the_only_reaction": {"r²SCAN+rVV10": [-7.6, -6.2, -5.2, -4.5], "rev-vdW-DF2": [-9.0, -7.4, -6.2, -5.4], "optB88-vdW": [-6.2, -5.1, -4.3, -3.7], "HSE06-D3(BJ)": [-6.9, -5.7, -4.8, -4.1], "ωB97M-V": [-7.9, -6.4, -5.4, -4.7], "spread": [2.8, 2.3, 1.9, 1.7]}}, {"equation": "Mo(CO)₆ → MoC₆O₆(NH₂)*, with what it took from the face in brackets", "note": "By r²SCAN+rVV10 at 450 °C its product mostly falls back, so its rate rests on the assumed further step, and would be higher if that is quicker.", "vibrations": "calculated and estimated", "over_its_transition_state_from_the_bound_molecule": {"log10_prefactor_per_second_at_250_C": 12.6, "log10_rate_constant_per_second": {"r²SCAN+rVV10": [-5.6, -2.2, 0.2, 1.9], "rev-vdW-DF2": [-4.4, -1.2, 1.1, 2.7], "optB88-vdW": [-5.4, -2.0, 0.4, 2.1], "HSE06-D3(BJ)": [-5.7, -2.2, 0.2, 1.9], "ωB97M-V": [-8.3, -4.3, -1.5, 0.4], "spread": [3.9, 3.1, 2.6, 2.3]}}, "log10_rate_per_site_per_second_if_it_were_the_only_reaction": {"r²SCAN+rVV10": [-13.0, -10.6, -9.1, -9.4], "rev-vdW-DF2": [-13.5, -11.0, -10.0, -10.3], "optB88-vdW": [-11.9, -9.7, -8.7, -9.2], "HSE06-D3(BJ)": [-11.6, -9.4, -8.2, -8.6], "ωB97M-V": [-15.0, -12.2, -10.5, -10.6], "spread": [3.4, 2.8, 2.3, 2.0]}}]}, "run_times": ["placing of the adsorbate's starts, by geometry alone: 3 s on 4 vCPUs (AMD EPYC).", "relaxations with a learned potential, and not DFT, 2 runs (118 atoms): 2 to 77 s each on one shared H100.", "anneals by molecular dynamics, and relaxations with a learned potential, and not DFT, 3 runs (116 to 118 atoms): 34 to 55 s each on one shared H100.", "search for poses with the learned potential PET-MAD-S 1.6.0 and D3 (118 atoms): 2,286 s on 16 vCPUs (AMD EPYC).", "r²SCAN+rVV10 relaxation, with the learned potential PET-MAD choosing the steps, 12 runs (105 to 118 atoms): 31 to 98 s each on 16 vCPUs (AMD EPYC).", "r²SCAN+rVV10 single point, with a search for lower electronic states, 17 runs (105 to 118 atoms): 35 to 155 s each on 16 vCPUs (AMD EPYC).", "r²SCAN+rVV10 relaxation of a molecule in the DFT code, with the learned potential PET-MAD choosing the steps, 2 runs (2 to 13 atoms): 21 to 85 s each on 8 vCPUs (AMD EPYC).", "r²SCAN+rVV10 single point of a molecule in the DFT code, with a search for lower electronic states, 4 runs (2 to 13 atoms): 17 to 60 s each on 8 vCPUs (AMD EPYC).", "search for the step's paths with the learned potential PET-MAD and D3(BJ) (118 atoms): 6,576 s on 16 vCPUs (AMD EPYC).", "first guesses at the step's saddles with the learned potential PET-MAD and D3(BJ) (118 atoms): 411 s on 16 vCPUs (Intel Xeon).", "searches for saddles and their ends with a learned potential, and not DFT, 3 runs (118 atoms): 46 to 300 s each on one shared H100.", "turning groups about their bonds, with no energies: 2 s on 4 vCPUs (AMD EPYC).", "checks of the proposed structures with the learned potential PET-MAD and D3(BJ) (118 atoms): 179 s on 8 vCPUs (Intel Xeon).", "r²SCAN+rVV10 search for saddles and their ends in the DFT code, with the learned potential PET-MAD choosing the steps, 2 runs (118 atoms): 1,101 to 1,587 s each on 16 vCPUs (AMD EPYC).", "rev-vdW-DF2 single point of a molecule in the DFT code, with a search for lower electronic states, 2 runs (2 to 13 atoms): 12 to 25 s each on 8 vCPUs (AMD EPYC).", "optB88-vdW single point of a molecule in the DFT code, with a search for lower electronic states, 2 runs (2 to 13 atoms): 15 to 25 s each on 8 vCPUs (AMD EPYC).", "HSE06-D3(BJ) single point of a molecule in the DFT code, with a search for lower electronic states (13 atoms): 9 s on one H200.", "ωB97M-V single point of a molecule in the DFT code, with a search for lower electronic states (13 atoms): 17 s on one H200.", "HSE06-D3(BJ) single point of a molecule in the DFT code, with a search for lower electronic states (2 atoms): 15 s on 8 vCPUs (AMD EPYC).", "ωB97M-V single point of a molecule in the DFT code, with a search for lower electronic states (2 atoms): 34 s on 8 vCPUs (AMD EPYC).", "rev-vdW-DF2 single point, with a search for lower electronic states, 3 runs (105 to 118 atoms): 24 to 35 s each on 16 vCPUs (AMD EPYC).", "optB88-vdW single point, with a search for lower electronic states, 3 runs (105 to 118 atoms): 25 to 47 s each on 16 vCPUs (AMD EPYC).", "HSE06-D3(BJ) single point, with a search for lower electronic states, 3 runs (105 to 118 atoms): 12 to 17 s each on one H200.", "ωB97M-V single point, with a search for lower electronic states, 3 runs (105 to 118 atoms): 24 to 31 s each on one H200.", "rev-vdW-DF2 single points on 4 structures in the DFT code, with a search for lower electronic states (118 atoms): 131 s on 16 vCPUs (AMD EPYC).", "optB88-vdW single points on 4 structures in the DFT code, with a search for lower electronic states (118 atoms): 169 s on 16 vCPUs (AMD EPYC).", "HSE06-D3(BJ) single points on 4 structures in the DFT code, with a search for lower electronic states (118 atoms): 66 s on one H200.", "ωB97M-V single points on 4 structures in the DFT code, with a search for lower electronic states (118 atoms): 105 s on one H200.", "r²SCAN+rVV10 single points on 4 structures in the DFT code, with a search for lower electronic states (118 atoms): 523 s on 16 vCPUs (AMD EPYC).", "rev-vdW-DF2 single points on 3 structures in the DFT code, with a search for lower electronic states (118 atoms): 95 s on 16 vCPUs (AMD EPYC).", "optB88-vdW single points on 3 structures in the DFT code, with a search for lower electronic states (118 atoms): 93 s on 16 vCPUs (AMD EPYC).", "HSE06-D3(BJ) single points on 3 structures in the DFT code, with a search for lower electronic states (118 atoms): 44 s on one H200.", "ωB97M-V single points on 3 structures in the DFT code, with a search for lower electronic states (118 atoms): 82 s on one H200.", "r²SCAN+rVV10 single points on 3 structures in the DFT code, with a search for lower electronic states (118 atoms): 309 s on 16 vCPUs (AMD EPYC).", "r²SCAN+rVV10 force constants by finite differences in the DFT code, 7 runs (105 to 118 atoms): 45 to 947 s each on 16 vCPUs (AMD EPYC, Intel Xeon).", "r²SCAN+rVV10 force constants by finite differences in the DFT code, 2 runs (2 to 13 atoms): 41 to 432 s each on 8 vCPUs (AMD EPYC)."]}